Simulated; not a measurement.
{"formula": "BiVO4", "space_group": "I4_1/a", "property": "elastic stiffness", "method": {"name": "r²SCAN, from the stresses under strains of about 1% with the atoms relaxed, at 0 K", "program": "dft", "known_error": "In our tests of r²SCAN on semiconductors and insulators without moments, the bulk modulus was typically 6% from the measured one (167 crystals), and the shear modulus 4%, mostly too high (57)."}, "notes": ["The constants are the independent ones, in Voigt's notation, with x along a and y in the plane of a and b.", "The first three moduli are a polycrystal's, as Hill's means of Reuss's and Voigt's bounds, and they give the sound speeds and the Debye temperature. The hydrostatic bulk modulus is a single crystal's, in the limit of zero pressure. The minimum conductivity is Cahill's estimate of what vibrations alone would carry in the same solid fully disordered, at high temperature, and isn't the crystal's.", "An elastically stable crystal can still have unstable vibrations.", "The values leave out spin–orbit coupling.", "The remaining notes are on the crystal's structure and ground state.", "With spin–orbit coupling a gap in r²SCAN is usually too narrow, so it needn't be nearer the real one than the gap without."], "structure": {"origin_choice": 2, "cell": {"a": 5.121, "c": 11.621}, "sites": [["Bi", "4a", 0, 0.25, 0.125], ["V", "4b", 0, 0.25, 0.625], ["O", "16f", 0.1391, 0.0011, 0.7037]], "relaxed_in": "r²SCAN", "starting_structure": "a measured one from the Crystallography Open Database"}, "values": {"bulk_modulus_GPa": 140, "shear_modulus_GPa": 46.9, "young_modulus_GPa": 127, "poisson_ratio": 0.35, "elastically_stable": true, "elastic_constants_GPa": {"C11": 208, "C12": 133, "C13": 101, "C33": 183, "C44": 44.0, "C66": 73.2, "C16": -21.7}, "density_g_per_cm3": 7.06, "hydrostatic_bulk_modulus_GPa": 138, "bulk_modulus_bounds_GPa": [138, 141], "shear_modulus_bounds_GPa": [43.9, 50.0], "universal_anisotropy_index": 0.71, "bulk_over_shear_modulus": 2.98, "young_moduli_along_x_y_z_GPa": [98.4, 98.4, 124], "linear_compressibilities_along_x_y_z_per_TPa": [1.95, 1.95, 3.32], "longitudinal_sound_speed_km_per_s": 5.35, "transverse_sound_speed_km_per_s": 2.58, "mean_sound_speed_km_per_s": 2.9, "debye_temperature_K": 370, "minimum_lattice_thermal_conductivity_W_per_m_K": 1.1}, "measured": ["Measured on BiVO4 (C2/c): bulk modulus 150 GPa.", "Measured on BiVO4 (pucherite, Pbcn): density 6.57 g/cm³ (calculated from X-ray cell).", "Measured on BiVO4 (pucherite, Pbcn): density 6.69 g/cm³."], "ground_state": {"method": "r²SCAN", "program": "dft", "energy_above_hull_meV_per_atom": 0, "magnetic_order": "none"}, "notes_on_the_results": {"notes": ["The remaining notes are on the crystal's structure and ground state.", "The crystal's relaxation began in space group C2/c with 12 atoms in the primitive cell, and ended within 0.03 Å of the higher symmetry of space group I4_1/a.", "Without spin–orbit coupling, a wide gap in r²SCAN of an oxide of Bi is typically within about 10% of the measured edge of absorption."]}, "run_times": {"this_property": ["r²SCAN relaxation in a fixed cell for the elastic constants, 9 runs (12 atoms, 128 k-points): from 8 s (1 step) to 86 s (7 steps) on 16 vCPUs, summing to 5.7 min."]}}